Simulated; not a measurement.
{"formula": "GaAl3N4", "space_group": "Pmn2_1", "property": "quasiparticle band gap", "method": {"name": "G₀W₀ from r²SCAN, without phonons or spin–orbit coupling, but for the values that name the coupling", "program": "dft", "known_error": "In our tests on 44 semiconductors without heavy atoms, none an oxide, G₀W₀ from r²SCAN missed the measured band gap by 0.15 eV on average, and was more often too wide."}, "notes": ["For the gap with spin–orbit coupling, each band edge is moved as the coupling moves it in r²SCAN.", "Excitons absorb light below this gap: by some tens of meV in a covalent semiconductor, by up to several tenths of an eV in an oxide, and by 1 to 4 eV where molecular ions or separate groups, such as NO₂⁻ or VO₄³⁻, hold them.", "The DFT code gives the quasiparticle levels, and our own scripts extrapolate them in plane waves and k-points and interpolate them onto a denser mesh of k-points."], "values": {"band_gap_eV": 5.59, "gap_type": "direct", "valence_top_at": "Γ", "conduction_bottom_at": "Γ", "least_direct_gap_eV": 5.59, "numerical_error_eV": 0.06, "quasiparticle_weight_at_valence_top": 0.8, "quasiparticle_weight_at_conduction_bottom": 0.83, "gap_between_the_same_states_in_r²SCAN_eV": 4.18, "gap_between_the_same_states_with_bare_exchange_eV": 12.3, "band_gap_with_spin_orbit_eV": 5.59, "least_direct_gap_with_spin_orbit_eV": 5.59}, "measured": ["Measured on Al0.75Ga0.25N (alloy, wurtzite, P63mc): band gap 5.25 eV (film, 300 K, deep-UV photoluminescence).", "Measured on Al3GaN4 (alloy, P63mc): band gap 5.2 eV (film, doped, 295 K, photoluminescence)."], "structure": {"cell": {"a": 6.248, "b": 5.41, "c": 5.039}, "sites": [["Ga", "2a", 0, 0.1661, 0], ["Al", "2a", 0, 0.8314, 0.4996], ["Al", "4b", 0.2499, 0.3339, 0.4995], ["N", "2a", 0, 0.1651, 0.3899], ["N", "2a", 0, 0.8248, 0.876], ["N", "4b", 0.2444, 0.6631, 0.3758]], "relaxed_in": "r²SCAN", "starting_structure": "a calculated one from the Alexandria database"}, "ground_state": {"method": "r²SCAN", "program": "dft", "energy_above_hull_meV_per_atom": 2, "band_gap_eV": 4.18, "magnetic_order": "none"}, "notes_on_the_results": {"notes": ["On 32 k-points, with the screening and the empty bands cut off at 100 eV, G₀W₀'s gap is an unconverged 5.39 eV. Extrapolating the mesh, from 16 and 32 points, changes that by −0.01 eV. Extrapolating the basis, by runs with harder PAW files and cutoffs of up to 260 eV on a coarser mesh, and by a remainder that is fitted to higher cutoffs in small cells, changes it by +0.22 eV. The numerical error is about ±0.06 eV, mostly from the basis.", "Spin–orbit coupling changes r²SCAN's gap by under 0.02 eV."]}, "run_times": {"this_property": ["G₀W₀@r²SCAN quasiparticle energies with their ground state, 5 runs (16 atoms): from 8 s (4 k-points, 429 bands, 100 eV screening cutoff) to 49 s (32 k-points, 429 bands, 100 eV screening cutoff) on 4 vCPUs (AMD EPYC), summing to 2.4 min.", "G₀W₀@r²SCAN quasiparticle energies with their ground state (16 atoms, 4 k-points, 1,695 bands, 260 eV screening cutoff): 31 s on 16 vCPUs (AMD EPYC).", "r²SCAN single point with band energies (16 atoms, 54 k-points, bands at 7 k-points): 8 s on 4 vCPUs (AMD EPYC).", "r²SCAN+SOC single point with band energies (16 atoms, 54 k-points, with a search for the band edges over many further k-points): 15 s on 16 vCPUs (AMD EPYC).", "Together these used 22 vCPU-minutes."]}}